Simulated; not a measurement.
{"formula": "La2ZnMnO6", "space_group": "P2_1/c", "property": "electronic permittivity and Born charges", "method": {"name": "HSE06 perturbation theory, with the ions held, on the structure from r²SCAN+U (U = 1.7 eV on Mn), in its magnetic order and averaged over that order's domains", "program": "dft", "known_error": "In our tests of HSE06 on 15 magnetic insulators, beside four in which it gave no value or didn't finish, the electronic permittivity was typically 6% from the measured one, and no crystal's mean error was much over 10%, except in two compounds of Eu, whose values were 20 and 51% too high."}, "notes": ["The indices and the reflectance, at normal incidence, hold well below the gap and above the vibrations, and the polarisability is by Clausius and Mossotti's relation. A single permittivity is a mean over directions, and the single index and the reflectance follow from the mean electronic permittivity. The principal indices are listed lowest first, and the birefringence is their spread.", "Tensors have x along a and y in the plane of a and b, and a Born tensor is that of the atom at its site's listed position, with a row for each direction of the field. An element's sites are numbered in the structure's order.", "The structure's stability wasn't tested in HSE06.", "The remaining notes are on the crystal's structure and ground state.", "In our tests on oxides, the gap in r²SCAN with a U missed measured ones by 0.5 eV on average, and was about as often too wide as too narrow.", "r²SCAN+U can choose the wrong magnetic order, or give one to a crystal that really has none."], "values": {"electronic_permittivity": 5.28, "refractive_index": 2.3, "principal_refractive_indices": [2.287, 2.291, 2.315], "birefringence": 0.028, "reflectance_below_the_gap": 0.155, "electronic_polarisability_Å3_per_formula_unit": 16.7, "electronic_permittivity_tensor": [[5.35, 0, -0.02], [0, 5.25, 0], [-0.02, 0, 5.23]], "born_charges_e": [{"site": "La", "mean": 4.26, "tensor": [[4.46, -0.24, -0.2], [-0.19, 4.2, 0.02], [0.16, 0.16, 4.13]]}, {"site": "Zn", "mean": 2.93, "tensor": [[2.95, -0.14, 0.25], [0.11, 2.91, 0.03], [-0.19, 0.03, 2.92]]}, {"site": "Mn", "mean": 4.05, "tensor": [[4.09, -0.06, -0.05], [-0.1, 3.98, -0.12], [-0.11, 0.01, 4.09]]}, {"site": "O1", "mean": -2.59, "tensor": [[-2.41, -0.13, -0.37], [-0.14, -2.01, 0.12], [-0.49, 0.12, -3.35]]}, {"site": "O2", "mean": -2.58, "tensor": [[-3.01, 0.54, 0.22], [0.6, -2.59, -0.19], [0.24, -0.06, -2.14]]}, {"site": "O3", "mean": -2.58, "tensor": [[-2.55, -0.61, 0.26], [-0.58, -3.04, 0.37], [0.24, 0.3, -2.14]]}]}, "structure": {"cell": {"a": 5.529, "b": 5.511, "c": 9.534, "beta": 125.23}, "sites": [["La", "4e", 0.2557, 0.0271, 0.7499], ["Zn", "2a", 0, 0, 0], ["Mn", "2d", 0.5, 0, 0.5], ["O", "4e", 0.1892, 0.0113, 0.2607], ["O", "4e", 0.2712, 0.7121, 0.038], ["O", "4e", 0.3288, 0.2305, 0.0388]], "relaxed_in": "r²SCAN+U (U = 1.7 eV on Mn)", "starting_structure": "a guess, made by putting other elements into another crystal's structure, and relaxing or resizing it with learned potentials"}, "ground_state": {"method": "r²SCAN+U", "program": "dft", "energy_above_hull_meV_per_atom": 0, "magnetic_order": "antiferromagnetic"}, "run_times": {"this_property": ["HSE06 single point (40 atoms, 12 k-points, spin-polarised): 76 s on 16 vCPUs (Intel Xeon).", "HSE06 DFPT permittivity and Born charges with their ground state (40 atoms, 12 k-points, further k-points of its own for the field's response, spin-polarised): 6.3 min on 32 vCPUs (AMD EPYC).", "Together these used 3.7 vCPU-hours."]}}